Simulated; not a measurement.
{"formula": "Cs2RbAs", "space_group": "P6_3/mmc", "property": "refractive index and optical absorption", "method": {"name": "r²SCAN+rVV10 by independent particles, moved to HSE06's gap, without excitons, local fields, phonons or spin–orbit coupling", "program": "dft", "known_error": "In our tests on 54 crystals with direct gaps over 1.2 eV, it missed the refractive index measured below the gap by 3% on average, while Abbe numbers were about a quarter too high, and absorption near the edge was often only half the measured."}, "caution": "The crystal's structure or ground state is in some doubt; see the notes after the results.", "structure": {"cell": {"a": 6.056, "c": 11.28}, "sites": [["Cs", "4f", "1/3", "2/3", 0.5828], ["Rb", "2b", 0, 0, 0.25], ["As", "2c", "1/3", "2/3", 0.25]], "relaxed_in": "r²SCAN+rVV10", "starting_structure": "a calculated one, made by putting other elements into a structure from the Materials Project or the Crystallography Open Database and relaxing it with the learned potential PET-OMat"}, "values": {"refractive_index_at_long_wavelengths": 2.67, "electronic_permittivity": 7.14, "refractive_index_at_589_nm": 2.35, "refractive_index_at_589_nm_by_polarisation": {"across c": 2.17, "along c": 2.7}, "birefringence_at_long_wavelengths": 0.048, "birefringence_at_589_nm": 0.534, "abbe_number": null, "onset_of_direct_absorption_at_1_per_μm_eV": 0.88, "onset_above_band_gap_eV": 0.38, "onset_of_direct_absorption_at_10_per_μm_eV": 1.44, "direct_absorption_at_589_nm_per_μm": 30, "efficiency_of_an_ideal_solar_cell_0.5_μm_thick_by_direct_absorption_percent": 10.7}, "ground_state": {"method": "r²SCAN+rVV10", "program": "dft", "energy_above_hull_meV_per_atom": 0, "magnetic_order": "none"}, "notes_on_the_results": {"notes": ["Every transition is moved up by 0.31 eV, which makes the least direct gap 0.77 eV, as in HSE06. The band gap in HSE06 is 0.49 eV, and without phonons nothing is absorbed between the two.", "The transition across r²SCAN+rVV10's least direct gap, at Γ, is weak: its Kane energy 2|p|²/m is 0.73 eV, as a mean over polarisations (0.00 across c and 2.2 along c). That is summed over the 3 transitions within about 0.03 eV of the lowest. The first transition at that point whose mean Kane energy is 1 eV or more lies 0.39 eV higher.", "Some polarisation reaches 1 per μm at 0.79 eV, and at 1.17 eV all of them do, a spread of 0.38 eV. By axis, it is first reached at 1.17 eV across c and 0.79 eV along c.", "Up to 8 eV, the mean ε₂, smoothed by 0.1 eV, has peaks of 8.3 at 1.9 eV, 7.1 at 3.1 eV and 7.6 at 3.7 eV.", "Light of 589 nm lies above the direct gap, so the index there is the real part of a complex one, which we haven't tested and which can change fast with the wavelength. The mean index doesn't rise from 656 nm to 486, where it is 3.04 and 1.59, so it has no Abbe number.", "Sunlight (AM1.5G) offers 66.8 mA/cm² above the band gap of 0.49 eV, of which a film 500 nm thick on a mirror, with no reflection at its front, absorbs 50.5 by direct transitions. With only the radiative loss of a perfect absorber with that gap, a film's efficiency would be 10.7%.", "The onsets share the error of HSE06's gap. In our tests on 27 semiconductors to which it gave under 1 eV, HSE06 missed the measured gap by 0.2 eV on average.", "The remaining notes are on the crystal's structure and ground state.", "In r²SCAN+rVV10, a gap as narrow as this crystal's is often half the real one, or less."]}, "run_times": {"this_property": ["HSE06 single point with band energies, 2 runs (8 atoms, 75 k-points): 29 s (bands at 6 k-points) and 43 s (bands at 3 k-points) on 16 vCPUs (Intel Xeon).", "r²SCAN+rVV10 single point with independent-particle optics (8 atoms, 144 k-points, 102 bands, k·p interpolation between the k-points): 71 s on 4 vCPUs (Intel Xeon).", "r²SCAN+rVV10 single point with independent-particle optics (8 atoms, 144 k-points, 1 k-point for the optics, 12 empty bands): 32 s on 4 vCPUs (Intel Xeon).", "Together these used 26 vCPU-minutes."]}}